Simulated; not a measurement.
{"subject": "A step of wet etching: the Zr–O bond of Zr(OH)₃–OSi(OH)₃, attacked in water by H₂O₂, keeping its O–O bond, with 3 further water molecules", "context": "The cluster is a free molecule that stands for one site of a silicate of Zr, with no lattice to hold it. A metal starts with at most four neighbours here, fewer than it has in many solids, and so may react far more easily than its film. Its levels include its uptake of water, which is taken to be fast, so they aren't like for like with a nonmetal's. It can take up only the case's own few waters, which it shares with any second metal, so it may still have too few. The etchant is met in peroxide baths. Clusters and etchants are crossed systematically, so this needn't be a workable etch, and one step's rate isn't a film's etch rate.", "cluster_smiles": "O[Si](O)(O)[O:2][Zr:1]([OH])([OH])[OH]", "etchant_smiles": "[OH:3]O", "numbered_atoms": "1 is the centre, 2 leaves it, and 3 or an atom like it attacks. Protons on N, O, S and halogens are free to move, so the names are of the starting forms.", "total_charge": 0, "method": {"search": "A learned potential (OrbMol-v2), with a correction for the solvent that we fitted to DFT, searched at random for the complexes, intermediates and saddles, with protons passing directly or by way of the other molecules. It kept only paths on which the named etchant breaks the named bond, though a water may bind the centre too, and which leave the cluster's other bonds whole. So an attack by another of the molecules, on another bond or on a capping group may be faster. It also left out structures with a further bridge to a metal, which can be much lower. Most of that search ran on a quicker network that we taught to copy the potential, which then refined the lowest. A second search tried more of the waters on each metal, and other ways of sharing them and their protons, at the minima and saddles of the likelier paths, and a third did so again at those that then seemed to decide the barrier. DFT converged those that seemed clearly lower, and ωB97M-V chose among them. B3LYP-D4 binds each of a metal's ligands about 10 kJ/mol more weakly than ωB97M-V. That, and its liking for H₃O⁺, were then allowed for in choosing those forms, the paths and the side wells. All structures are closed shells, so no path by way of radicals, or of the solid's own electrons and holes, was searched.", "structures_and_vibrations": "B3LYP-D4 in PySCF, in a C-PCM continuum of water with SMD's radii (but at least 2 Å for metals), then converged the lowest candidates, followed each saddle downhill to both its ends by relaxations in short steps, and gave the vibrations, by differences of its forces. Its basis is def2-SVP on H to F, and def2-TZVP on heavier atoms without the main groups' f functions, with diffuse functions on N, chalcogens and halogens. Every structure, vibration and energy here is from DFT or beyond. ", "energies": "Final energies are single points by PySCF, in the def2-TZVPD basis with density fitting, in SMD's continuum of water at 25 °C, with SMD18's radii for Br and I and at least 2 Å for each metal. Elements past Kr have def2's scalar-relativistic core potentials, and there is no other relativity, no spin–orbit coupling and no counterpoise correction. The second continuum is C-PCM, with 1.2 times the van der Waals radii (1.32 Å for H, and at least 2.4 Å for metals) and no surface tensions. The values in a vacuum are on the same structures. There most ions with two or more negative charges don't bind their last electrons, which only the basis holds in. CCSD(T) is a composite estimate of its basis limit in a vacuum, with ωB97M-V's solvation energy added: Hartree–Fock in quadruple zeta, MP2's correlation extrapolated from triple and quadruple zeta (both by PySCF), and Psi4's DLPNO-CCSD(T) less its local MP2 in triple zeta, with its normal cut-offs, but for a tight one on pairs and looser ones on triples. The bases are jun-cc-pV(n+d)Z for H, B to F and Al to Cl, cc-pwCVnZ for the d block, and aug-cc-pwCVnZ less its highest diffuse shell for the heavier p block, with core potentials from Cu on. The d block's outer cores and the heavier p block's d shells are correlated, and other cores are frozen. On 14 small reactions of ours, the local approximation was 0.014 eV (0.6% of their mean size) from canonical CCSD(T) on average, and at most 0.04 eV (3%), and bound every complex a little too weakly.", "charges_and_bond_orders": "Charges, Wiberg's bond orders (both in intrinsic atomic orbitals) and frontier levels are ωB97M-V's in SMD. Atoms are numbered by their lines in that point's own structure, and angles are in degrees.", "free_energies": "A free energy adds to each method's energy the zero-point and thermal terms of a rigid rotor and harmonic oscillator, with Grimme's free-rotor entropy for soft modes, at 1 mol/L. Each state is the lowest arrangement that was found for it, with no symmetry number or entropy of conformers, so values are for one bond. Changes of conformer and of hydrogen bonds, the moves of protons away from an intermediate's centre or within the reactants' and products' complexes, and a metal's uptake of water are all taken to be fast.", "barriers_and_rates": "The barrier is the largest rise in free energy along the path, from the separate reactants, their complex, or any intermediate that is reached before that rise's top. B3LYP-D4, with estimated thermal terms, judges which minima off the path are so reached. But where such a minimum seemed deep enough to raise the barrier, and its way in lay within about 30 kJ/mol of that top, ωB97M-V at 25 °C settles it for all methods. Every method's barrier is along the path that is lowest by ωB97M-V, which needn't be its own lowest. Rates are Eyring's, with no tunnelling or recrossing. The continuum is that of pure water at 25 °C at every temperature, which is a rough stand-in for a hot or concentrated bath, and its own entropy is counted in the energy. Bringing molecules together costs a gas's entropy here, so a barrier from the separate reactants probably grows too fast with temperature, by roughly 15 kJ/mol in 100 K, and these rates give no reliable activation energy."}, "known_errors": "These calculations missed their check against measurements, in every method. On 31 measured rates of molecules in water, ωB97M-V's barriers are 13 kJ/mol (17%) off on average, which is over a hundredfold in rate. It orders 49 of 53 clearly different pairs of molecules' rates rightly, but its differences are about as far off as the measured ones are large. Against 19 etch rates of Si, Ge and their compounds, each taken as one site's barrier, it's 27 kJ/mol (30%) off, and orders only 16 of 21 clear pairs rightly, so it doesn't predict selectivities. Its 22 activation energies are 30 kJ/mol (51%) too low on average. No molecule tested an oxidation, fluoride's attack on Si, or any bond of Si or Ge but Si–O, and nothing tested HfO₂, ZrO₂, a low-k film or any III–V compound but AlN. For metals, ωB97M-V's barriers are 15 kJ/mol (29%) too low on average for eight exchanges on dissolved Al and Ga. Against nine etch rates of metals' oxides they are 44 (54%) too low, and order only 8 of 14 clear pairs rightly. In our own tests, three new searches in place of the one, with an earlier and less thorough way of following them up, moved 102 barriers by 4 kJ/mol (6%) on average, 13 of them by over 10, and by at most 26. Converging and vibrating the structures again in a triple-zeta basis on every atom moved 21 smaller cases' barriers by 1.2 kJ/mol (1.4%) on average, and by at most 4. The forces leave out the grid's response. Adding it, on a finer grid, moved 34 structures' free energies by 0.3 kJ/mol on average (0.4% of a typical barrier), and by at most 3.", "separate_reactants": {"about": "The zero of every level is the cluster alone at 1 mol/L, and the etchant together with its waters at 1 mol/L, each in the continuum. Its metal has taken up no more water there, so the other levels include any that it then binds.", "cluster": {"centre": "Zr6", "centre's_charge": 1.87, "centre's_neighbours": [{"atoms": "Zr6–O5", "group": "O(Si), which leaves", "length_ang": 1.992, "bond_order": 0.78, "charge": -0.96, "hydrogen_bonds_accepted": 0}, {"atoms": "Zr6–O7", "group": "OH", "length_ang": 1.977, "bond_order": 0.9, "charge": -0.86, "hydrogen_bonds_accepted": 0, "angle_from_the_leaving_atom": 107}, {"atoms": "Zr6–O8", "group": "OH", "length_ang": 1.979, "bond_order": 0.9, "charge": -0.85, "hydrogen_bonds_accepted": 0, "angle_from_the_leaving_atom": 111}, {"atoms": "Zr6–O9", "group": "OH", "length_ang": 1.984, "bond_order": 0.89, "charge": -0.86, "hydrogen_bonds_accepted": 0, "angle_from_the_leaving_atom": 110}], "highest_filled_eV": -11.077, "lowest_empty_eV": 0.472, "imaginary_modes_counted_as_real_per_cm": ["19i"]}, "etchant_with_its_waters": {"molecules": "H₂O₂ + 3 H₂O", "highest_filled_eV": -10.452}}, "mechanism": "binding first: the metal takes a new group, beside its waters or in place of one, and the bond breaks afterwards", "lowest_path_found": [{"point": "the reactants' complex", "molecules": "SiZrH₁₀O₉ + H₂O₂ + H₂O", "free_energy_at_25_C_kJ_per_mol": {"ωB97M-V": -35.3, "PBE0-D3(BJ)": -26.1, "r²SCAN-D4": -42.0, "LC-ωPBE-D3(BJ)": -29.5, "ωB97M-V in C-PCM": -51.1}, "energy_without_thermal_terms_by_ωB97M-V_kJ_per_mol": -118.8, "centre": "Zr6", "centre's_charge": 1.73, "centre's_neighbours": [{"atoms": "Zr6–O5", "group": "O(Si), which leaves", "length_ang": 2.0, "bond_order": 0.81, "charge": -0.94, "hydrogen_bonds_accepted": 0}, {"atoms": "Zr6–O7", "group": "OH", "length_ang": 2.043, "bond_order": 0.73, "charge": -0.83, "hydrogen_bonds_accepted": 1, "angle_from_the_leaving_atom": 95}, {"atoms": "Zr6–O8", "group": "OH", "length_ang": 2.107, "bond_order": 0.58, "charge": -0.84, "hydrogen_bonds_accepted": 2, "angle_from_the_leaving_atom": 94}, {"atoms": "Zr6–O9", "group": "OH₂", "length_ang": 2.325, "bond_order": 0.3, "charge": -0.7, "hydrogen_bonds_accepted": 0, "angle_from_the_leaving_atom": 173}, {"atoms": "Zr6–O12", "group": "OH", "length_ang": 2.001, "bond_order": 0.88, "charge": -0.84, "hydrogen_bonds_accepted": 0, "angle_from_the_leaving_atom": 103}, {"atoms": "Zr6–O13", "group": "OH₂", "length_ang": 2.341, "bond_order": 0.29, "charge": -0.72, "hydrogen_bonds_accepted": 0, "angle_from_the_leaving_atom": 89}]}, {"point": "saddle 1", "what": "Between the two ends of its descents, Zr6–O10 forms.", "unstable_mode_per_cm": "90i", "that_mode_mostly_changes": ["Zr6–O10"], "free_energy_at_25_C_kJ_per_mol": {"ωB97M-V": -6.3, "PBE0-D3(BJ)": -2.3, "r²SCAN-D4": -15.9, "LC-ωPBE-D3(BJ)": -0.4, "ωB97M-V in C-PCM": -18.3}, "energy_without_thermal_terms_by_ωB97M-V_kJ_per_mol": -92.0, "centre": "Zr6", "centre's_charge": 1.79, "centre's_neighbours": [{"atoms": "Zr6–O5", "group": "O(Si), which leaves", "length_ang": 2.005, "bond_order": 0.8, "charge": -0.94, "hydrogen_bonds_accepted": 0}, {"atoms": "Zr6–O7", "group": "OH", "length_ang": 2.043, "bond_order": 0.72, "charge": -0.85, "hydrogen_bonds_accepted": 1, "angle_from_the_leaving_atom": 94}, {"atoms": "Zr6–O8", "group": "OH", "length_ang": 1.977, "bond_order": 0.93, "charge": -0.83, "hydrogen_bonds_accepted": 0, "angle_from_the_leaving_atom": 103}, {"atoms": "Zr6–O9", "group": "OH", "length_ang": 2.067, "bond_order": 0.68, "charge": -0.86, "hydrogen_bonds_accepted": 1, "angle_from_the_leaving_atom": 92}, {"atoms": "Zr6–O10", "group": "OH(O)", "length_ang": 3.045, "bond_order": 0.07, "charge": -0.4, "hydrogen_bonds_accepted": 1, "angle_from_the_leaving_atom": 83}, {"atoms": "Zr6–O12", "group": "OH₂", "length_ang": 2.297, "bond_order": 0.32, "charge": -0.72, "hydrogen_bonds_accepted": 0, "angle_from_the_leaving_atom": 167}]}, {"point": "intermediate 1", "what": "an intermediate with the bond whole, and a new group other than water on the metal", "molecules": "SiZrH₁₀O₁₀ + 2 H₂O", "free_energy_at_25_C_kJ_per_mol": {"ωB97M-V": -29.2, "PBE0-D3(BJ)": -21.1, "r²SCAN-D4": -36.6, "LC-ωPBE-D3(BJ)": -23.6, "ωB97M-V in C-PCM": -56.6}, "energy_without_thermal_terms_by_ωB97M-V_kJ_per_mol": -106.2, "centre": "Zr6", "centre's_charge": 1.74, "centre's_neighbours": [{"atoms": "Zr6–O5", "group": "O(Si), which leaves", "length_ang": 2.043, "bond_order": 0.7, "charge": -0.98, "hydrogen_bonds_accepted": 0}, {"atoms": "Zr6–O7", "group": "OH", "length_ang": 1.99, "bond_order": 0.89, "charge": -0.84, "hydrogen_bonds_accepted": 0, "angle_from_the_leaving_atom": 103}, {"atoms": "Zr6–O8", "group": "OH", "length_ang": 2.025, "bond_order": 0.79, "charge": -0.82, "hydrogen_bonds_accepted": 1, "angle_from_the_leaving_atom": 96}, {"atoms": "Zr6–O9", "group": "OH", "length_ang": 2.067, "bond_order": 0.68, "charge": -0.87, "hydrogen_bonds_accepted": 1, "angle_from_the_leaving_atom": 150}, {"atoms": "Zr6–O11", "group": "OH(O)", "length_ang": 2.412, "bond_order": 0.24, "charge": -0.4, "hydrogen_bonds_accepted": 0, "angle_from_the_leaving_atom": 77}, {"atoms": "Zr6–O12", "group": "OH₂", "length_ang": 2.345, "bond_order": 0.28, "charge": -0.72, "hydrogen_bonds_accepted": 0, "angle_from_the_leaving_atom": 81}]}, {"point": "saddle 2", "what": "Between the two ends of its descents, H22 moves from O11 to O13, H26 moves from O13 to O14 and H27 moves from O14 to O8.", "unstable_mode_per_cm": "522i", "that_mode_mostly_changes": ["O14–H26", "O13–H26"], "free_energy_at_25_C_kJ_per_mol": {"ωB97M-V": -2.1, "PBE0-D3(BJ)": -0.2, "r²SCAN-D4": -22.5, "LC-ωPBE-D3(BJ)": -0.9, "ωB97M-V in C-PCM": -20.5}, "energy_without_thermal_terms_by_ωB97M-V_kJ_per_mol": -72.5, "centre": "Zr6", "centre's_charge": 1.72, "centre's_neighbours": [{"atoms": "Zr6–O5", "group": "O(Si), which leaves", "length_ang": 2.07, "bond_order": 0.65, "charge": -0.99, "hydrogen_bonds_accepted": 0}, {"atoms": "Zr6–O7", "group": "OH", "length_ang": 2.001, "bond_order": 0.88, "charge": -0.85, "hydrogen_bonds_accepted": 0, "angle_from_the_leaving_atom": 102}, {"atoms": "Zr6–O8", "group": "OH", "length_ang": 2.054, "bond_order": 0.72, "charge": -0.84, "hydrogen_bonds_accepted": 1, "angle_from_the_leaving_atom": 90}, {"atoms": "Zr6–O9", "group": "OH", "length_ang": 2.076, "bond_order": 0.67, "charge": -0.89, "hydrogen_bonds_accepted": 1, "angle_from_the_leaving_atom": 158}, {"atoms": "Zr6–O11", "group": "O(O)", "length_ang": 2.236, "bond_order": 0.41, "charge": -0.49, "hydrogen_bonds_accepted": 2, "angle_from_the_leaving_atom": 81}, {"atoms": "Zr6–O12", "group": "OH₂", "length_ang": 2.371, "bond_order": 0.27, "charge": -0.7, "hydrogen_bonds_accepted": 0, "angle_from_the_leaving_atom": 86}], "other_changing_bonds": [{"atoms": "O8–H27", "length_ang": 1.615, "bond_order": 0.15}, {"atoms": "O11–H22", "length_ang": 1.468, "bond_order": 0.22}, {"atoms": "O13–H22", "length_ang": 1.05, "bond_order": 0.62}, {"atoms": "O13–H26", "length_ang": 1.165, "bond_order": 0.46}, {"atoms": "O14–H26", "length_ang": 1.26, "bond_order": 0.38}], "other_imaginary_modes_counted_as_real_per_cm": ["5i"]}, {"point": "intermediate 2", "what": "an intermediate with the bond whole, and a new group other than water on the metal", "molecules": "SiZrH₁₀O₁₀ + 2 H₂O", "free_energy_at_25_C_kJ_per_mol": {"ωB97M-V": -45.6, "PBE0-D3(BJ)": -32.1, "r²SCAN-D4": -55.2, "LC-ωPBE-D3(BJ)": -36.2, "ωB97M-V in C-PCM": -67.2}, "energy_without_thermal_terms_by_ωB97M-V_kJ_per_mol": -137.6, "centre": "Zr6", "centre's_charge": 1.7, "centre's_neighbours": [{"atoms": "Zr6–O5", "group": "O(Si), which leaves", "length_ang": 2.122, "bond_order": 0.54, "charge": -1.0, "hydrogen_bonds_accepted": 1}, {"atoms": "Zr6–O7", "group": "OH₂", "length_ang": 2.334, "bond_order": 0.3, "charge": -0.71, "hydrogen_bonds_accepted": 0, "angle_from_the_leaving_atom": 77}, {"atoms": "Zr6–O8", "group": "OH", "length_ang": 2.069, "bond_order": 0.69, "charge": -0.87, "hydrogen_bonds_accepted": 1, "angle_from_the_leaving_atom": 91}, {"atoms": "Zr6–O9", "group": "OH", "length_ang": 2.01, "bond_order": 0.85, "charge": -0.86, "hydrogen_bonds_accepted": 0, "angle_from_the_leaving_atom": 162}, {"atoms": "Zr6–O10", "group": "O(O)", "length_ang": 2.079, "bond_order": 0.63, "charge": -0.51, "hydrogen_bonds_accepted": 0, "angle_from_the_leaving_atom": 95}, {"atoms": "Zr6–O11", "group": "OH(O)", "length_ang": 2.253, "bond_order": 0.34, "charge": -0.4, "hydrogen_bonds_accepted": 0, "angle_from_the_leaving_atom": 90}, {"atoms": "Zr6–O13", "group": "OH₂", "length_ang": 2.331, "bond_order": 0.31, "charge": -0.71, "hydrogen_bonds_accepted": 0, "angle_from_the_leaving_atom": 86}]}, {"point": "saddle 3", "what": "Between the two ends of its descents, Zr6–O11 goes from 2.29 to 2.08 Å, H18 moves from O12 to O7 and H24 moves from O11 to O12.", "unstable_mode_per_cm": "524i", "that_mode_mostly_changes": ["O12–H18", "O7–H18"], "free_energy_at_25_C_kJ_per_mol": {"ωB97M-V": -26.1, "PBE0-D3(BJ)": -21.1, "r²SCAN-D4": -47.4, "LC-ωPBE-D3(BJ)": -22.7, "ωB97M-V in C-PCM": -52.5}, "energy_without_thermal_terms_by_ωB97M-V_kJ_per_mol": -95.9, "centre": "Zr6", "centre's_charge": 1.71, "centre's_neighbours": [{"atoms": "Zr6–O5", "group": "O(Si), which leaves", "length_ang": 2.055, "bond_order": 0.68, "charge": -0.97, "hydrogen_bonds_accepted": 0}, {"atoms": "Zr6–O7", "group": "OH₂", "length_ang": 2.219, "bond_order": 0.41, "charge": -0.78, "hydrogen_bonds_accepted": 0, "angle_from_the_leaving_atom": 95}, {"atoms": "Zr6–O8", "group": "OH", "length_ang": 1.99, "bond_order": 0.9, "charge": -0.84, "hydrogen_bonds_accepted": 0, "angle_from_the_leaving_atom": 99}, {"atoms": "Zr6–O10", "group": "O(O)", "length_ang": 2.069, "bond_order": 0.64, "charge": -0.52, "hydrogen_bonds_accepted": 0, "angle_from_the_leaving_atom": 84}, {"atoms": "Zr6–O11", "group": "OH(O)", "length_ang": 2.23, "bond_order": 0.37, "charge": -0.42, "hydrogen_bonds_accepted": 0, "angle_from_the_leaving_atom": 124}, {"atoms": "Zr6–O13", "group": "OH₂", "length_ang": 2.311, "bond_order": 0.32, "charge": -0.7, "hydrogen_bonds_accepted": 0, "angle_from_the_leaving_atom": 78}, {"atoms": "Zr6–O14", "group": "OH₂", "length_ang": 2.297, "bond_order": 0.32, "charge": -0.72, "hydrogen_bonds_accepted": 0, "angle_from_the_leaving_atom": 153}], "other_changing_bonds": [{"atoms": "O7–H18", "length_ang": 1.129, "bond_order": 0.5}, {"atoms": "O11–H24", "length_ang": 1.077, "bond_order": 0.57}, {"atoms": "O12–H18", "length_ang": 1.311, "bond_order": 0.34}, {"atoms": "O12–H24", "length_ang": 1.412, "bond_order": 0.27}]}, {"point": "intermediate 3", "what": "an intermediate with the bond whole, and a new group other than water on the metal", "molecules": "SiZrH₁₀O₁₀ + 2 H₂O", "free_energy_at_25_C_kJ_per_mol": {"ωB97M-V": -57.2, "PBE0-D3(BJ)": -47.1, "r²SCAN-D4": -69.5, "LC-ωPBE-D3(BJ)": -48.5, "ωB97M-V in C-PCM": -77.6}, "energy_without_thermal_terms_by_ωB97M-V_kJ_per_mol": -142.7, "centre": "Zr6", "centre's_charge": 1.66, "centre's_neighbours": [{"atoms": "Zr6–O5", "group": "O(Si), which leaves", "length_ang": 2.065, "bond_order": 0.65, "charge": -0.99, "hydrogen_bonds_accepted": 0}, {"atoms": "Zr6–O7", "group": "OH₂", "length_ang": 2.377, "bond_order": 0.27, "charge": -0.72, "hydrogen_bonds_accepted": 0, "angle_from_the_leaving_atom": 79}, {"atoms": "Zr6–O8", "group": "OH", "length_ang": 2.024, "bond_order": 0.81, "charge": -0.88, "hydrogen_bonds_accepted": 0, "angle_from_the_leaving_atom": 157}, {"atoms": "Zr6–O9", "group": "OH₂", "length_ang": 2.288, "bond_order": 0.33, "charge": -0.71, "hydrogen_bonds_accepted": 0, "angle_from_the_leaving_atom": 83}, {"atoms": "Zr6–O10", "group": "O(O)", "length_ang": 2.045, "bond_order": 0.7, "charge": -0.55, "hydrogen_bonds_accepted": 0, "angle_from_the_leaving_atom": 100}, {"atoms": "Zr6–O11", "group": "O(O)", "length_ang": 2.063, "bond_order": 0.64, "charge": -0.51, "hydrogen_bonds_accepted": 1, "angle_from_the_leaving_atom": 100}, {"atoms": "Zr6–O13", "group": "OH₂", "length_ang": 2.3, "bond_order": 0.32, "charge": -0.69, "hydrogen_bonds_accepted": 0, "angle_from_the_leaving_atom": 89}]}, {"point": "saddle 4", "what": "Between the two ends of its descents, H23 moves from O14 to O5 and H24 moves from O9 to O14.", "unstable_mode_per_cm": "675i", "that_mode_mostly_changes": ["O14–H24", "O9–H24"], "free_energy_at_25_C_kJ_per_mol": {"ωB97M-V": -11.7, "PBE0-D3(BJ)": -11.5, "r²SCAN-D4": -38.1, "LC-ωPBE-D3(BJ)": -9.6, "ωB97M-V in C-PCM": -29.1}, "energy_without_thermal_terms_by_ωB97M-V_kJ_per_mol": -83.4, "centre": "Zr6", "centre's_charge": 1.71, "centre's_neighbours": [{"atoms": "Zr6–O5", "group": "OH(Si), which leaves", "length_ang": 2.343, "bond_order": 0.3, "charge": -0.91, "hydrogen_bonds_accepted": 0}, {"atoms": "Zr6–O7", "group": "OH₂", "length_ang": 2.26, "bond_order": 0.36, "charge": -0.7, "hydrogen_bonds_accepted": 0, "angle_from_the_leaving_atom": 80}, {"atoms": "Zr6–O8", "group": "OH", "length_ang": 2.053, "bond_order": 0.71, "charge": -0.85, "hydrogen_bonds_accepted": 1, "angle_from_the_leaving_atom": 82}, {"atoms": "Zr6–O9", "group": "OH₂", "length_ang": 2.216, "bond_order": 0.42, "charge": -0.79, "hydrogen_bonds_accepted": 0, "angle_from_the_leaving_atom": 79}, {"atoms": "Zr6–O10", "group": "O(O)", "length_ang": 2.018, "bond_order": 0.76, "charge": -0.52, "hydrogen_bonds_accepted": 0, "angle_from_the_leaving_atom": 160}, {"atoms": "Zr6–O11", "group": "O(O)", "length_ang": 2.024, "bond_order": 0.75, "charge": -0.52, "hydrogen_bonds_accepted": 0, "angle_from_the_leaving_atom": 156}, {"atoms": "Zr6–O13", "group": "OH₂", "length_ang": 2.283, "bond_order": 0.33, "charge": -0.69, "hydrogen_bonds_accepted": 0, "angle_from_the_leaving_atom": 77}], "other_changing_bonds": [{"atoms": "O5–H23", "length_ang": 1.082, "bond_order": 0.56}, {"atoms": "O9–H24", "length_ang": 1.148, "bond_order": 0.48}, {"atoms": "O14–H23", "length_ang": 1.398, "bond_order": 0.28}, {"atoms": "O14–H24", "length_ang": 1.28, "bond_order": 0.36}], "other_imaginary_modes_counted_as_real_per_cm": ["55i"]}, {"point": "intermediate 4", "what": "an intermediate with the bond whole, and a new group other than water on the metal", "molecules": "SiZrH₁₀O₁₀ + 2 H₂O", "free_energy_at_25_C_kJ_per_mol": {"ωB97M-V": -20.3, "PBE0-D3(BJ)": -14.4, "r²SCAN-D4": -38.1, "LC-ωPBE-D3(BJ)": -12.8, "ωB97M-V in C-PCM": -34.8}, "energy_without_thermal_terms_by_ωB97M-V_kJ_per_mol": -103.6, "centre": "Zr6", "centre's_charge": 1.71, "centre's_neighbours": [{"atoms": "Zr6–O5", "group": "OH(Si), which leaves", "length_ang": 2.569, "bond_order": 0.2, "charge": -0.88, "hydrogen_bonds_accepted": 0}, {"atoms": "Zr6–O7", "group": "OH₂", "length_ang": 2.256, "bond_order": 0.37, "charge": -0.7, "hydrogen_bonds_accepted": 0, "angle_from_the_leaving_atom": 81}, {"atoms": "Zr6–O8", "group": "OH", "length_ang": 2.089, "bond_order": 0.63, "charge": -0.87, "hydrogen_bonds_accepted": 1, "angle_from_the_leaving_atom": 76}, {"atoms": "Zr6–O9", "group": "OH", "length_ang": 2.09, "bond_order": 0.65, "charge": -0.87, "hydrogen_bonds_accepted": 1, "angle_from_the_leaving_atom": 79}, {"atoms": "Zr6–O10", "group": "O(O)", "length_ang": 2.023, "bond_order": 0.74, "charge": -0.53, "hydrogen_bonds_accepted": 0, "angle_from_the_leaving_atom": 161}, {"atoms": "Zr6–O11", "group": "O(O)", "length_ang": 2.02, "bond_order": 0.76, "charge": -0.52, "hydrogen_bonds_accepted": 0, "angle_from_the_leaving_atom": 156}, {"atoms": "Zr6–O13", "group": "OH₂", "length_ang": 2.329, "bond_order": 0.3, "charge": -0.69, "hydrogen_bonds_accepted": 0, "angle_from_the_leaving_atom": 76}], "imaginary_modes_counted_as_real_per_cm": ["10i"]}, {"point": "saddle 5", "what": "Between the two ends of its descents, Zr6–O5 breaks.", "unstable_mode_per_cm": "97i", "that_mode_mostly_changes": ["O5–Zr6"], "free_energy_at_25_C_kJ_per_mol": {"ωB97M-V": -0.3, "PBE0-D3(BJ)": -0.6, "r²SCAN-D4": -21.3, "LC-ωPBE-D3(BJ)": 6.4, "ωB97M-V in C-PCM": -12.2}, "energy_without_thermal_terms_by_ωB97M-V_kJ_per_mol": -88.9, "centre": "Zr6", "centre's_charge": 1.74, "centre's_neighbours": [{"atoms": "Zr6–O5", "group": "OH(Si), which leaves", "length_ang": 3.049, "bond_order": 0.07, "charge": -0.9, "hydrogen_bonds_accepted": 1}, {"atoms": "Zr6–O7", "group": "OH₂", "length_ang": 2.266, "bond_order": 0.35, "charge": -0.71, "hydrogen_bonds_accepted": 0, "angle_from_the_leaving_atom": 87}, {"atoms": "Zr6–O8", "group": "OH", "length_ang": 2.072, "bond_order": 0.66, "charge": -0.86, "hydrogen_bonds_accepted": 1, "angle_from_the_leaving_atom": 73}, {"atoms": "Zr6–O9", "group": "OH", "length_ang": 2.07, "bond_order": 0.67, "charge": -0.86, "hydrogen_bonds_accepted": 1, "angle_from_the_leaving_atom": 74}, {"atoms": "Zr6–O10", "group": "O(O)", "length_ang": 2.016, "bond_order": 0.76, "charge": -0.53, "hydrogen_bonds_accepted": 0, "angle_from_the_leaving_atom": 144}, {"atoms": "Zr6–O11", "group": "O(O)", "length_ang": 2.013, "bond_order": 0.77, "charge": -0.52, "hydrogen_bonds_accepted": 0, "angle_from_the_leaving_atom": 173}, {"atoms": "Zr6–O13", "group": "OH₂", "length_ang": 2.288, "bond_order": 0.32, "charge": -0.7, "hydrogen_bonds_accepted": 0, "angle_from_the_leaving_atom": 59}]}, {"point": "the products' complex", "molecules": "ZrH₈O₇ + SiH₄O₄ + H₂O", "free_energy_at_25_C_kJ_per_mol": {"ωB97M-V": -24.5, "PBE0-D3(BJ)": -15.9, "r²SCAN-D4": -39.0, "LC-ωPBE-D3(BJ)": -15.9, "ωB97M-V in C-PCM": -35.2}, "energy_without_thermal_terms_by_ωB97M-V_kJ_per_mol": -104.9, "centre": "Zr6", "centre's_charge": 1.7, "centre's_neighbours": [{"atoms": "Zr6–O5", "group": "OH(Si), which leaves", "length_ang": 4.352, "bond_order": 0, "charge": -0.89, "hydrogen_bonds_accepted": 1}, {"atoms": "Zr6–O7", "group": "OH₂", "length_ang": 2.352, "bond_order": 0.3, "charge": -0.72, "hydrogen_bonds_accepted": 0}, {"atoms": "Zr6–O8", "group": "OH", "length_ang": 2.04, "bond_order": 0.75, "charge": -0.83, "hydrogen_bonds_accepted": 1}, {"atoms": "Zr6–O9", "group": "OH₂", "length_ang": 2.432, "bond_order": 0.27, "charge": -0.74, "hydrogen_bonds_accepted": 0}, {"atoms": "Zr6–O10", "group": "O(O)", "length_ang": 2.034, "bond_order": 0.73, "charge": -0.55, "hydrogen_bonds_accepted": 0}, {"atoms": "Zr6–O11", "group": "O(O)", "length_ang": 2.037, "bond_order": 0.71, "charge": -0.55, "hydrogen_bonds_accepted": 0}, {"atoms": "Zr6–O12", "group": "OH₂", "length_ang": 2.411, "bond_order": 0.26, "charge": -0.72, "hydrogen_bonds_accepted": 0}, {"atoms": "Zr6–O13", "group": "OH", "length_ang": 2.09, "bond_order": 0.66, "charge": -0.85, "hydrogen_bonds_accepted": 1}]}], "barrier": {"at_25_C_kJ_per_mol": {"ωB97M-V": 56.9, "PBE0-D3(BJ)": 46.5, "r²SCAN-D4": 48.1, "LC-ωPBE-D3(BJ)": 54.9, "ωB97M-V in C-PCM": 65.4}, "range_over_the_methods_kJ_per_mol": 18.9, "that_range_as_percent_of_ωB97M-V's_barrier": 33, "by_ωB97M-V_it_runs": "from intermediate 3 to saddle 5", "its_parts_by_ωB97M-V_kJ_per_mol": {"energy_in_a_vacuum": 41.8, "the_continuum": 12.0, "zero_point_energy": -0.9, "thermal_enthalpy": -5.0, "minus_T_times_entropy": 9.0}, "the_same_rise_by_the_structures'_B3LYP-D4_kJ_per_mol": 40.8}, "rates": [{"celsius": 25, "barrier_by_ωB97M-V_kJ_per_mol": 56.9, "log10_of_the_rate_per_second_with_1_mol_per_L_of_etchant": {"ωB97M-V": 2.8, "PBE0-D3(BJ)": 4.6, "r²SCAN-D4": 4.4, "LC-ωPBE-D3(BJ)": 3.2, "ωB97M-V in C-PCM": 1.3}}, {"celsius": 80, "barrier_by_ωB97M-V_kJ_per_mol": 58.4, "log10_of_the_rate_per_second_with_1_mol_per_L_of_etchant": {"ωB97M-V": 4.2, "PBE0-D3(BJ)": 5.7, "r²SCAN-D4": 5.5, "LC-ωPBE-D3(BJ)": 4.5, "ωB97M-V in C-PCM": 3.0}}], "net_reaction": {"about": "That bond's reaction with the neutral reagent, between separate molecules in the continuum with no explicit water, each at 1 mol/L but for water, which is pure. Against eight measured equilibria, ωB97M-V's net reactions are 28 kJ/mol (109%) too favourable for the four in which HF replaces a borate's OH, and 6 (47%) off on average for the rest.", "smiles": "OO + O[Si](O)(O)[O][Zr]([OH])([OH])[OH] >> O[O][Zr]([OH])([OH])[OH] + O[Si](O)(O)O", "free_energy_at_25_C_kJ_per_mol": {"ωB97M-V": 10.5, "PBE0-D3(BJ)": 12.4, "r²SCAN-D4": 2.1, "LC-ωPBE-D3(BJ)": 16.0, "CCSD(T)": 6.8, "ωB97M-V in C-PCM": 9.0}, "energy_without_thermal_terms_by_ωB97M-V_kJ_per_mol": 11.4}, "other_saddles_or_held_points": {"about": "These are the structures' own B3LYP-D4 energies, with no thermal terms, above the reactants' complex. None is on the paths above.", "list": [{"between": ["intermediate 4", "intermediate 2"], "is_a_saddle": true, "energy_kJ_per_mol": 37.2, "changing_bonds_ang": ["O–H 1.27", "O–H 1.49", "O–H 1.16", "O–H 1.05"]}, {"between": ["the products' complex", "an intermediate with the bond whole, and a new group other than water on the metal"], "is_a_saddle": true, "energy_kJ_per_mol": 49.7, "changing_bonds_ang": ["O–Zr 3.22"]}, {"between": ["intermediate 1", "an intermediate with the bond whole, and a new group other than water on the metal"], "is_a_saddle": true, "energy_kJ_per_mol": 51.3, "changing_bonds_ang": ["O–H 1.22", "O–H 1.56", "O–H 1.02", "O–H 1.20"]}, {"between": ["intermediate 2", "an intermediate with the bond whole, and a new group other than water on the metal"], "is_a_saddle": true, "energy_kJ_per_mol": 55.5, "changing_bonds_ang": ["O–H 1.28", "O–H 1.47", "O–H 1.05", "O–H 1.15"]}]}, "starts_in_the_search": 7922, "series": ["M(OH)₃–OSi(OH)₃, in which what changes is the element M", "Zr(OH)₃–OSi(OH)₃ with each etchant"], "structures_ang": {"the separate cluster": ["O 0.551 -0.863 -2.465", "Si 1.093 -1.087 -0.927", "O 0.850 -2.677 -0.603", "O 2.706 -0.822 -0.790", "O 0.374 -0.093 0.111", "Zr -0.959 0.975 1.136", "O -1.797 2.242 -0.129", "O -0.093 1.883 2.666", "O -2.342 -0.222 1.905", "H 0.480 0.044 -2.799", "H -1.749 3.208 -0.177", "H 3.302 -1.321 -1.368", "H -0.033 -3.050 -0.747", "H 0.793 2.274 2.696", "H -3.176 -0.490 1.492"], "the reactants' complex": ["O -2.951 -1.169 -0.299", "Si -2.469 -0.131 0.876", "O -2.844 1.423 0.519", "O -3.381 -0.415 2.218", "O -0.881 -0.305 1.133", "Zr 1.041 -0.367 0.583", "O 1.003 -2.336 0.039", "O 0.650 0.377 -1.349", "O 3.222 -0.181 -0.200", "O -0.992 -2.450 -1.664", "O -0.492 -1.600 -2.719", "O 2.011 -0.502 2.328", "O 1.199 1.930 1.005", "O -0.759 2.580 -0.784", "H -2.240 -1.630 -0.814", "H -2.161 1.923 0.007", "H -3.493 -1.338 2.491", "H 1.758 -2.942 0.028", "H 1.354 0.690 -1.936", "H 3.945 0.024 0.414", "H 3.464 0.207 -1.056", "H -0.113 -0.810 -2.223", "H -0.201 -2.549 -1.045", "H 2.816 -0.109 2.691", "H 1.120 2.207 1.931", "H 0.526 2.439 0.494", "H -0.827 3.248 -1.482", "H -0.305 1.787 -1.184"], "saddle 1": ["O -0.418 -4.342 0.625", "Si 0.211 -2.826 0.689", "O 0.083 -2.289 2.239", "O 1.775 -3.069 0.255", "O -0.513 -1.776 -0.304", "Zr -1.027 0.009 -1.060", "O 0.842 0.378 -1.797", "O -2.322 -0.472 -2.474", "O -2.116 0.478 0.633", "O 0.652 1.066 1.251", "O -0.143 0.523 2.323", "O -1.290 2.238 -1.549", "O 2.547 -0.454 0.091", "O 0.144 3.583 0.217", "H -1.332 -4.468 0.917", "H 0.047 -1.313 2.355", "H 2.263 -2.218 0.151", "H 1.099 1.251 -2.130", "H -2.168 -0.489 -3.430", "H -2.595 1.320 0.668", "H 1.384 0.414 1.087", "H -1.036 0.489 1.847", "H -0.766 2.840 -0.940", "H -2.201 2.572 -1.547", "H 3.437 -0.077 0.032", "H 2.047 -0.138 -0.714", "H 0.444 2.776 0.691", "H 0.952 3.994 -0.127"], "intermediate 1": ["O -2.760 1.045 2.386", "Si -1.978 0.164 1.240", "O -1.814 -1.349 1.894", "O -2.916 0.176 -0.100", "O -0.475 0.636 0.932", "Zr 1.485 0.166 0.600", "O 2.407 0.970 2.170", "O 1.824 1.588 -0.801", "O 2.916 -1.153 -0.097", "O 1.177 -2.055 -1.794", "O 0.313 -1.260 -0.952", "O 0.890 -1.641 1.972", "O -1.385 0.124 -2.362", "O -0.167 2.485 -2.362", "H -3.171 1.880 2.117", "H -2.577 -1.811 2.273", "H -2.453 0.127 -0.972", "H 2.473 0.670 3.086", "H 2.676 1.699 -1.249", "H 3.370 -1.798 0.464", "H 2.041 -1.886 -1.307", "H -0.284 -0.770 -1.602", "H 1.247 -2.511 1.734", "H -0.089 -1.749 2.051", "H -1.675 -0.150 -3.245", "H -0.988 1.039 -2.451", "H 0.583 2.217 -1.763", "H -0.669 3.148 -1.864"], "saddle 2": ["O -1.984 -1.637 -0.201", "Si -2.223 -0.297 0.723", "O -2.953 0.921 -0.135", "O -3.299 -0.680 1.904", "O -0.819 0.292 1.220", "Zr 1.216 0.327 0.845", "O 1.968 0.794 2.639", "O 1.015 2.199 0.026", "O 3.006 -0.155 -0.089", "O 1.569 -1.882 -1.388", "O 0.572 -0.980 -0.850", "O 1.264 -1.846 1.794", "O -0.270 0.338 -2.821", "O -1.044 2.272 -1.588", "H -1.063 -1.652 -0.563", "H -3.805 0.750 -0.565", "H -3.133 -1.482 2.424", "H 2.385 0.263 3.331", "H 1.783 2.670 -0.330", "H 3.834 -0.231 0.405", "H 2.393 -1.433 -1.050", "H 0.120 -0.233 -2.030", "H 0.800 -2.528 1.283", "H 0.939 -1.931 2.705", "H 0.472 0.580 -3.399", "H -0.660 1.300 -2.291", "H -0.277 2.351 -0.932", "H -1.804 1.911 -1.067"], "intermediate 2": ["O 1.508 1.695 -1.684", "Si 1.722 1.137 -0.142", "O 1.324 2.269 0.979", "O 3.335 0.820 -0.045", "O 0.784 -0.156 0.023", "Zr -1.066 -0.543 0.987", "O -1.402 -1.420 -1.149", "O -0.771 1.062 2.260", "O -2.987 -1.044 1.302", "O -0.240 -1.676 2.522", "O -0.406 -2.649 1.437", "O -0.881 0.793 -2.668", "O -1.877 1.289 -0.204", "O 1.943 -2.610 0.292", "H 2.008 2.465 -1.993", "H 0.549 1.987 1.536", "H -1.638 1.296 -1.164", "H -1.204 -0.759 -1.859", "H -0.479 0.871 3.163", "H -2.298 -1.748 -1.328", "H 0.023 1.157 -2.514", "H 3.714 0.663 0.833", "H 1.712 -1.667 0.102", "H 2.705 -2.574 0.892", "H -1.677 2.171 0.148", "H -1.154 1.071 -3.555", "H 0.532 -2.784 1.077", "H -3.779 -1.115 0.754"], "saddle 3": ["O 4.048 -1.755 -1.809", "Si 2.900 -1.467 -0.673", "O 2.026 -2.841 -0.347", "O 3.831 -1.043 0.612", "O 1.802 -0.385 -1.088", "Zr -0.100 0.363 -0.868", "O -0.133 0.206 1.346", "O -0.619 0.437 -2.787", "O -3.388 1.625 1.453", "O 0.865 2.176 -0.616", "O -0.557 2.507 -0.456", "O -0.916 2.406 1.983", "O -0.472 -1.913 -0.713", "O -2.354 0.138 -0.486", "H 3.760 -2.035 -2.690", "H 2.468 -3.646 -0.038", "H 0.321 -2.464 -0.500", "H -0.459 1.192 1.789", "H -1.444 0.405 -3.289", "H -3.769 1.097 2.171", "H -0.396 2.939 2.601", "H 3.381 -0.754 1.420", "H -2.779 0.682 0.245", "H -0.690 2.620 0.606", "H -1.205 -2.224 -0.159", "H -0.663 -0.499 1.744", "H -2.919 0.235 -1.267", "H -2.539 2.000 1.817"], "intermediate 3": ["O 1.765 -1.063 -1.962", "Si 0.171 -0.609 -2.111", "O -0.588 -1.628 -3.158", "O 0.024 0.844 -2.842", "O -0.392 -0.632 -0.614", "Zr -0.097 -0.574 1.428", "O 1.943 -1.545 0.691", "O 0.935 -0.604 3.169", "O 1.025 1.358 0.937", "O -2.031 -0.678 2.085", "O -1.599 0.733 1.968", "O -2.685 2.078 -0.059", "O -0.454 -2.844 1.518", "O -0.256 2.759 -0.939", "H 2.324 -1.168 -2.745", "H -0.509 -2.580 -2.994", "H -1.347 -3.173 1.326", "H 2.104 -1.424 -0.276", "H 1.873 -0.737 3.354", "H 1.258 1.911 1.699", "H -2.351 1.544 0.718", "H -0.040 1.624 -2.236", "H -1.204 2.644 -0.647", "H -3.256 2.760 0.324", "H 0.159 -3.406 1.016", "H 2.748 -1.259 1.147", "H -0.112 3.709 -1.063", "H 0.594 1.962 0.267"], "saddle 4": ["O -1.431 -3.242 -0.391", "Si -0.962 -1.804 -1.026", "O 0.171 -2.162 -2.131", "O -2.291 -1.068 -1.634", "O -0.272 -0.802 0.093", "Zr 1.657 0.527 0.166", "O 0.290 1.866 -1.036", "O 2.117 -0.553 -1.518", "O 0.576 1.275 1.950", "O 2.859 2.133 -0.054", "O 3.502 1.087 0.780", "O -2.323 1.494 -0.656", "O 2.198 -1.239 1.507", "O -1.674 0.460 1.679", "H -2.291 -3.287 0.053", "H 0.996 -1.593 -2.046", "H 3.135 -1.453 1.649", "H -0.703 1.799 -0.929", "H 2.818 -0.305 -2.136", "H 0.508 2.809 -1.098", "H -2.977 2.201 -0.753", "H -2.402 -0.110 -1.424", "H -0.957 -0.368 0.809", "H -0.528 0.959 1.952", "H 1.741 -2.082 1.349", "H -2.305 1.230 0.305", "H -2.078 -0.001 2.428", "H 0.627 2.230 2.110"], "intermediate 4": ["O -2.311 -1.266 -1.512", "Si -0.959 -1.939 -0.896", "O -1.482 -3.329 -0.201", "O 0.200 -2.264 -1.981", "O -0.277 -0.893 0.197", "Zr 1.614 0.837 0.024", "O -0.031 1.984 -1.010", "O 1.898 -0.369 -1.658", "O 0.748 1.396 1.841", "O 2.648 2.494 -0.504", "O 3.493 1.540 0.258", "O -2.551 1.272 -0.548", "O 2.542 -0.910 1.253", "O -1.718 0.557 1.914", "H -2.494 -0.326 -1.269", "H -0.816 -3.979 0.070", "H 3.428 -1.202 0.980", "H -0.999 1.772 -0.873", "H 2.391 -0.043 -2.426", "H 0.047 2.947 -1.089", "H -3.281 1.894 -0.688", "H 0.935 -1.563 -1.978", "H -0.883 -0.517 0.891", "H -0.811 0.977 2.045", "H 1.990 -1.710 1.268", "H -2.486 1.116 0.426", "H -2.041 0.277 2.782", "H 1.204 1.245 2.683"], "saddle 5": ["O -1.679 -2.344 -0.691", "Si -1.333 -1.103 -1.699", "O -0.032 -1.315 -2.643", "O -2.597 -0.963 -2.736", "O -1.052 0.261 -0.813", "Zr 1.734 1.098 0.101", "O 1.849 -0.873 1.214", "O 1.981 -0.068 -1.594", "O 0.443 1.653 1.621", "O 3.114 2.561 -0.030", "O 3.592 1.422 0.805", "O -0.534 -1.942 1.756", "O 0.479 2.449 -1.252", "O -1.831 0.417 1.734", "H -1.249 -2.340 0.199", "H 0.804 -0.871 -2.287", "H -0.356 1.935 -1.341", "H 0.979 -1.314 1.442", "H 2.489 0.338 -2.314", "H 2.416 -1.558 0.825", "H -0.612 -2.557 2.502", "H -3.492 -1.059 -2.379", "H -1.510 0.347 0.064", "H -1.008 0.993 1.822", "H 0.236 3.327 -0.917", "H -1.107 -1.163 1.967", "H -2.569 0.886 2.151", "H 0.844 1.786 2.494"], "the products' complex": ["O -1.535 -1.285 -2.414", "Si -1.855 -2.283 -1.172", "O -3.021 -3.281 -1.741", "O -0.582 -3.133 -0.636", "O -2.373 -1.419 0.149", "Zr 1.558 0.405 -0.245", "O 1.104 2.591 0.496", "O 0.247 0.566 -1.800", "O -0.353 0.133 1.234", "O 3.137 1.472 -0.956", "O 3.311 0.020 -1.209", "O 2.597 0.438 1.931", "O 1.471 -1.669 -0.010", "O -1.339 2.700 1.637", "H -0.861 -0.562 -2.229", "H -3.369 -3.971 -1.157", "H 2.243 -2.210 -0.238", "H 1.353 3.318 -0.094", "H 0.079 1.373 -2.311", "H 0.210 2.799 0.865", "H 3.082 -0.371 2.161", "H 0.230 -2.590 -0.362", "H -3.121 -0.812 0.027", "H -1.443 3.103 2.513", "H -1.067 -0.454 0.891", "H 3.220 1.169 2.076", "H -2.119 2.975 1.129", "H -0.803 0.975 1.464"]}, "run_times": ["search by a learned potential (OrbMol-v2) plus a model of solvation (28 atoms): 644 s on 32 vCPUs (AMD EPYC).", "convergence of saddles, with the descents to their ends, by B3LYP-D4 in C-PCM water, in PySCF, 17 runs (28 atoms): 308 to 1,563 s each on 16 vCPUs (AMD EPYC, Intel Xeon).", "relaxation of the lowest candidates by B3LYP-D4 in C-PCM water, in PySCF, 13 runs (28 atoms): 281 to 1,135 s each on 16 vCPUs (AMD EPYC, Intel Xeon).", "search by a learned potential (OrbMol-v2) plus a model of solvation, 5 runs (13 to 28 atoms): 121 to 2,540 s each on 16 vCPUs (AMD EPYC).", "vibrations by B3LYP-D4 in C-PCM water, in PySCF, 14 runs (28 atoms): 625 to 994 s each on 32 vCPUs (AMD EPYC, Intel Xeon).", "def2-TZVPD single points in PySCF, in four functionals in SMD water, and in ωB97M-V also in C-PCM and a vacuum, 26 runs (28 atoms): 673 to 1,681 s each on 8 vCPUs (AMD EPYC, Intel Xeon).", "relaxation of the lowest candidates by B3LYP-D4 in C-PCM water, in PySCF (15 atoms): 377 s on 8 vCPUs (Intel Xeon).", "vibrations by B3LYP-D4 in C-PCM water, in PySCF (15 atoms): 196 s on 16 vCPUs (AMD EPYC).", "relaxation of the lowest candidates by B3LYP-D4 in C-PCM water, in PySCF, 4 runs (4 to 13 atoms): 19 to 367 s each on 4 vCPUs (AMD EPYC).", "vibrations by B3LYP-D4 in C-PCM water, in PySCF, 4 runs (4 to 13 atoms): 13 to 231 s each on 4 vCPUs (AMD EPYC, Intel Xeon).", "search by a learned potential (OrbMol-v2) plus a model of solvation, 3 runs (4 to 10 atoms): 60 to 387 s each on 4 vCPUs (AMD EPYC).", "def2-TZVPD single points in PySCF, in four functionals in SMD water, and in ωB97M-V also in C-PCM and a vacuum, 5 runs (4 to 15 atoms): 22 to 393 s each on 4 vCPUs (AMD EPYC, Intel Xeon)."]}